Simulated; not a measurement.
{"formula": "Mn2FeSi", "space_group": "Pmmm", "property": "plasma frequency and Fermi velocity", "method": {"name": "r²SCAN", "program": "The DFT code and BoltzTraP2 26.3.1", "known_error": "In our tests on 28 metals, its plasma frequencies missed the measured ones by 13% in the median and were mostly too high, most of all in the magnets Fe and FeSn, at 1.7 and 2.6 times the measured."}, "notes": ["BoltzTraP2 interpolated the bands from 343 irreducible k-points. The sums over the Fermi surface are at 300 K, without spin–orbit coupling. The plasma frequency is Drude's, unscreened. All electrons are taken to have one mean free path λ, which isn't calculated. Correlations that make electrons heavier are left out.", "These are the figures of the magnetic order that is given, and can change much with that order.", "The remaining notes are on the crystal's structure and ground state.", "r²SCAN puts the magnetic metals Cr, Fe and Co too low in energy beside many of their compounds, so one that has been made can seem unstable, most of all where that element is among its competing phases.", "r²SCAN can give a metal moments that are too large, or that the real one lacks, and can choose the wrong order.", "r²SCAN's large moments on Mn made several metals' volumes over 5% too large in our tests."], "caution": "The crystal's structure or ground state is in some doubt; see the notes after the results.", "structure": {"cell": {"a": 3.627, "b": 3.794, "c": 3.528}, "sites": [["Mn", "1a", 0, 0, 0], ["Mn", "1f", 0.5, 0.5, 0], ["Fe", "1d", 0.5, 0, 0.5], ["Si", "1g", 0, 0.5, 0.5]], "relaxed_in": "r²SCAN", "starting_structure": "a calculated one from the Alexandria database"}, "values": {"plasma_frequency_eV": 2.42, "rms_fermi_velocity_1e5_m_per_s": 2.48, "resistivity_times_mean_free_path_1e-16_ohm_m2": 22.3, "lowest_plasma_frequency_eV": 1.22, "highest_plasma_frequency_eV": 3.29, "resistivity_times_mean_free_path_along_best_axis_1e-16_ohm_m2": 13.3, "resistivity_times_mean_free_path_along_worst_axis_1e-16_ohm_m2": 71.9}, "ground_state": {"method": "r²SCAN", "program": "dft", "energy_above_hull_meV_per_atom": 52, "magnetic_order": "antiferromagnetic"}, "notes_on_the_results": {"notes": ["The plasma frequency is 3.29 eV along a, 2.29 along c and 1.22 along b, with a root mean square of 2.42. On their own k-mesh, these sums have 0.44 states per eV and atom at the Fermi level.", "The resistivity times λ is 13.3 × 10⁻¹⁶ Ω m² along a, 21.9 along c and 71.9 along b, with a harmonic mean of 22.3.", "The remaining notes are on the crystal's structure and ground state.", "The crystal's relaxation moved far from the starting structure.", "In its magnetic order, a distortion shifts atoms by up to 0.07 Å, which is averaged out in the structure that is given."]}, "run_times": {"this_property": ["r²SCAN single point with band energies, 3 runs (8 atoms, 2,304 k-points, spin-polarised): from 27 s (bands at 144 k-points) to 38 s (bands at 343 k-points) on 16 vCPUs (AMD EPYC), summing to 1.7 min.", "BoltzTraP2, band interpolation and Boltzmann transport, 2 runs (8 atoms, 10 bands): 4 s (144 irreducible k-points) and 4 s (343 irreducible k-points) on 4 vCPUs (Intel Xeon).", "Together these used 27 vCPU-minutes."]}}